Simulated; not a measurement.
{"formula": "C4H2P2OCl4", "space_group": "P-42_1m", "property": "refractive index and optical absorption", "method": {"name": "r²SCAN+rVV10 by independent particles, moved to HSE06's gap, without excitons, local fields, phonons or spin–orbit coupling", "program": "dft", "known_error": "In our tests on three crystals of molecules or rare-gas atoms the refractive index was 6 to 9% too high, partly because their relaxed cells are denser than the measured ones."}, "notes": ["The onsets rest on HSE06's gap, which is too narrow in such crystals, and leave out excitons, which lower a real edge and so take back much of that error, or reverse it. In our two tests, that gap lay 0.3 and 0.4 eV above the measured edge of absorption.", "Coordinates of k are in the reciprocal axes of the conventional cell.", "The remaining notes are on the crystal's structure and ground state.", "In a crystal of molecules, the gap in r²SCAN+rVV10 was typically 35 to 45% narrower than by G₀W₀ in our tests."], "structure": {"cell": {"a": 8.995, "c": 6.091}, "sites": [["C", "4e", 0.0557, 0.5557, 0.2622], ["C", "4e", 0.0859, 0.5859, 0.0464], ["H", "4e", 0.1073, 0.6073, 0.4026], ["P", "4e", 0.2185, 0.7185, 0.9451], ["O", "2c", 0, 0.5, 0.9125], ["Cl", "8f", 0.0828, 0.8318, 0.7269]], "relaxed_in": "r²SCAN+rVV10", "starting_structure": "a measured one from the Crystallography Open Database"}, "values": {"refractive_index_at_long_wavelengths": 1.81, "electronic_permittivity": 3.27, "refractive_index_at_589_nm": 1.86, "refractive_index_at_589_nm_by_polarisation": {"across c": 1.85, "along c": 1.87}, "birefringence_at_long_wavelengths": 0.023, "birefringence_at_589_nm": 0.012, "abbe_number": 21, "onset_of_direct_absorption_at_1_per_μm_eV": 4.34, "onset_above_band_gap_eV": 0.07, "onset_of_direct_absorption_at_10_per_μm_eV": 4.34, "direct_absorption_at_589_nm_per_μm": 0, "efficiency_of_an_ideal_solar_cell_0.5_μm_thick_by_direct_absorption_percent": 0.0}, "ground_state": {"method": "r²SCAN+rVV10", "program": "dft", "energy_above_hull_meV_per_atom": 291, "magnetic_order": "none"}, "notes_on_the_results": {"notes": ["Every transition is moved up by 0.80 eV, which makes the least direct gap 4.34 eV, as in HSE06. The band gap in HSE06 is 4.27 eV, and without phonons nothing is absorbed between the two.", "The transition across r²SCAN+rVV10's least direct gap, at a point near k = (0.33, 0.33, 0), is weak: its Kane energy 2|p|²/m is 0.03 eV, as a mean over polarisations (0.05 across c and 0.00 along c). The first transition at that point whose mean Kane energy is 1 eV or more lies 0.05 eV higher. But absorption is strong just above that gap, so the transition across the least direct gap doesn't describe the edge.", "The polarisations' onsets lie close together: their spread, from where one reaches 1 per μm to where all do, is 0.01 eV.", "Up to 11 eV, the mean ε₂, smoothed by 0.1 eV, has 5 peaks, of which the lowest in energy and the most prominent are 4.7 at 4.4 eV, 3.0 at 5.6 eV, 2.9 at 7.7 eV and 3.4 at 8.9 eV."]}, "run_times": {"this_property": ["HSE06 single point with band energies (26 atoms, 3×3×3 k-mesh, bands at 5 k-points): 36 s on 16 vCPUs (Intel Xeon).", "r²SCAN+rVV10 single point with independent-particle optics (26 atoms, 54 k-points, 158 bands, k·p interpolation between the k-points): 69 s on 4 vCPUs (Intel Xeon).", "r²SCAN+rVV10 single point with independent-particle optics (26 atoms, 54 k-points, 1 k-point for the optics, 52 empty bands): 52 s on 4 vCPUs (Intel Xeon).", "Together these used 18 vCPU-minutes."]}}